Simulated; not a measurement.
{"step": "SiBr2CH3* → CH3* + SiBr2*", "face": "C54-TiSi₂(131)", "about": "Part of a network of reactions for the thermal atomic layer deposition of TiSi2 on itself. The slab was cut from the crystal at rev-vdW-DF2's lattice (a = 4.805, b = 8.267, c = 8.541 Å), and is 7.5 Å thick, with its lowest 50% of atoms held and Si and Ti outermost. In rev-vdW-DF2 its surface energy is 10% above that of the lowest face that was tried, (111), at chemical potentials midway between those of the film's equilibria with its two neighbouring solids. In rev-vdW-DF2's tests of this slab with Cl, CO and an adatom, a finer k-mesh than the energies' moved an energy of adsorption by up to 0.01 eV (0.8%), a wider cell (where the site was the same) by 0.008 eV (0.5%), and more held layers by 0.01 eV (0.7%), where the percentages are of those energies' mean size. By rev-vdW-DF2's static energies this ending would take up more Si even at the film's Si-poor limit, so a lone fragment here binds to a face that would probably be partly covered. The film is taken to be this form of the crystal, though it may grow in another, or be amorphous.", "method": "Plane-wave PAW DFT in our DFT code. rev-vdW-DF2 made the structures and vibrations, from starts that learned potentials proposed, and r²SCAN+rVV10, optB88-vdW and RPBE are single points on those structures. optB88-vdW is close kin to rev-vdW-DF2, so their agreement shows little, and RPBE has no dispersion, so it binds large fragments too weakly. A star marks what is adsorbed. Each fragment is alone in its cell on a clean face, where a film that grows is crowded and rough. Energies are electronic, with no zero-point energy unless they say so. The slab is Ti24Si48, with its lowest 36 atoms held, in a cell of 1.11 nm² by 25 Å, with a dipole correction. Its k-mesh is 2×2 shifted for structures and 3×3 shifted for energies, which are extrapolated from a Gaussian smearing of 0.2 eV. Each energy had a search for lower electronic states. rev-vdW-DF2's also tested for a magnet, and the other methods have spin only where it found one. Wavenumbers are with the slab held still, so by the reduced mass the stretch of a bond to one of its atoms is too low, by up to about half where that atom is much the lighter. Reactants and products are each at their lowest found, and apart, from runs that aren't among those timed here. Atoms count as bonded within 1.22 times the sum of their covalent radii plus 0.1 Å, and hollows of different stacking aren't told apart.", "search": "The learned potential PET-MAD began 18 scans and 40 guesses with the bonds half made, and refined the lowest. Another learned potential climbed from 32 copies of the lowest tops. DFT tried 2 of the lowest paths, and a lower one may exist. Moves between sites and conformers are taken to be faster than the step. One calculator jumped between all these structures, which is the likely cause of any warning on its trajectory's energy.", "known_errors": ["Against 15 barriers of small molecules on Ru, Rh, Ir and NiAl, derived from measurements (three are those of functionals that match molecular beams, one of them RPBE), the mean absolute error was 0.41 eV (46% of the mean size) in rev-vdW-DF2, 0.50 (55%) in r²SCAN+rVV10, 0.35 (39%) in optB88-vdW and 0.16 (18%) in RPBE. On average rev-vdW-DF2 put the 7 from the gas 0.56 eV (77%) too low, the 5 splittings on the surface 0.29 eV (31%) too low and the 3 recombinations 0.28 eV (22%) too high. In rev-vdW-DF2, 29 differences between them of over 0.2 eV (0.87 on average) were 58% off, and 86% had the right sign. So rev-vdW-DF2 missed our pass mark (0.2 eV and 25%, with differences under 50% off and 85% right in sign). RPBE met it. Trends between faces are barely tested. No measured case had a halogen, a precursor or a large ligand, or was on Mo or a silicide.", "A random 162 steps were searched again on PET-MAD alone, about three times as hard and from another seed. In rev-vdW-DF2 its top was over 0.1 eV lower (about 14% of a typical barrier) in 24, and that much higher in 11. Only 10 of the lower ones were converged saddles that lead to the products, and those were at most 0.5 eV lower.", "As a test of the program alone, VASP made r²SCAN+rVV10 single points on the same structures for 1099 steps of smaller fragments without spin. Its barriers differed from our DFT code's by a mean 0.004 eV (0.6% of their mean size), and by at most 0.03."], "outcome": "On the lowest proposed path DFT couldn't converge this step's saddle, so the barrier is only an estimate, which may be too high or too low. The top is no stationary point: DFT relaxed it with its reacting coordinates held where PET-MAD's path was highest, and with springs on any other bond within the adsorbate that was about to part. ", "in_rev-vdW-DF2": {"apart": {"SiBr2CH3*": "Si to 1 Si and 2 Ti; Br to 1 Ti (×2)", "CH3*": "C to 1 Si"}, "at_the_top": {"bonds_to_the_slab_Å": {"C1–Ti(s)": [2.15], "Si5–Ti(s)": [2.52, 3.13], "Si5–Si(s)": [2.55, 2.87], "Br7–Ti(s)": [2.67]}, "own_bonds_Å": {"C1–H2": 1.1, "C1–H3": 1.1, "C1–H4": 1.1, "Si5–Br6": 2.26, "Si5–Br7": 2.45}, "bader_charge_e": -0.91, "bader_charges_e": {"C1": -0.48, "H2": -0.0, "H3": -0.0, "H4": -0.0, "Si5": 0.77, "Br6": -0.62, "Br7": -0.56}, "work_function_eV": {"clean": 4.38, "with_it": 4.85}, "d_band_centre_of_the_bonded_atoms_when_clean_eV": 1.04, "largest_move_of_a_slab_atom_Å": 0.23, "wavenumbers_cm-1": "75i 37 40 59 68 97 121 125 136 159 255 366 394 418 431 1087 1354 1361 2899 2970 2983", "structure_Å": "C1 0.00 0.00 2.25; H2 -0.89 -0.29 2.83; H3 0.89 -0.43 2.75; H4 0.08 1.10 2.31; Si5 -0.35 -3.16 1.66; Br6 0.53 -3.62 3.69; Br7 -2.68 -2.95 2.40; Ti(s) -0.04 -0.44 0.15; Si(s) -1.65 -2.31 -0.75; Ti(s) 0.82 -3.36 -0.56; Si(s) -1.25 -4.81 -0.06; Ti(s) -3.70 -3.60 0.02"}}, "notes": ["SiBr2* has no energy, as it relaxed to SiBr* + Br*."], "run_times": ["a search for a fragment's poses with the learned potential PET-MAD (79 atoms): 673 s on 16 vCPUs (Intel Xeon).", "a search for a step's saddles with the learned potential PET-MAD (79 atoms): 1,625 s on 16 vCPUs (AMD EPYC).", "rev-vdW-DF2 search for a saddle and its ends in our DFT code, with the learned potential PET-MAD choosing the steps, 2 runs (79 atoms): 776 to 2,441 s each on 16 vCPUs (AMD EPYC).", "rev-vdW-DF2 relaxation of a slab in our DFT code (72 atoms): 31 s on 16 vCPUs (AMD EPYC).", "rev-vdW-DF2 single point on a slab in our DFT code, with a search for lower electronic states, 3 runs (72 to 79 atoms): 14 to 376 s each on 16 vCPUs (AMD EPYC, Intel Xeon).", "r²SCAN+rVV10 single point on a slab in our DFT code, with a search for lower electronic states, 2 runs (72 to 79 atoms): 104 to 215 s each on 16 vCPUs (AMD EPYC, Intel Xeon).", "optB88-vdW single point on a slab in our DFT code, with a search for lower electronic states, 2 runs (72 to 79 atoms): 31 to 75 s each on 16 vCPUs (AMD EPYC, Intel Xeon).", "RPBE single point on a slab in our DFT code, with a search for lower electronic states, 2 runs (72 to 79 atoms): 40 to 61 s each on 16 vCPUs (Intel Xeon).", "searches for saddles and their ends with a learned potential, and not DFT (79 atoms): 59 s on one shared H100.", "rev-vdW-DF2 force constants of an adsorbate by finite differences in our DFT code, 2 runs (79 atoms): 439 to 581 s each on 16 vCPUs (AMD EPYC, Intel Xeon)."]}